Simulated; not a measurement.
{"property": "core-level binding energies and their shifts (XPS)", "surface": "bare Ta(110)", "species": "CO2 (carbon dioxide), after a reaction on the surface. It is split into CO (bonded to the surface's Ta) and O (bonded to the surface's Ta). Within the adsorbate 1 C–O bond opened.", "structure_from": "r²SCAN+rVV10 in our DFT code relaxed it, after a search with a learned potential. That search was for the whole adsorbate and met this product on the way, so other products may lie lower, and the barrier to it wasn't calculated. In that functional it lies at -5.50 eV from the clean slab and the free adsorbate.", "series": ["Core levels of the products of the adsorption of oxidants on bare Ta(110), changing the oxidant", "Core levels of the products of the adsorption of CO2 on the close-packed faces of bare metals, changing the metal"], "slab": "The slab was cut from the bulk crystal, with 4 atomic layers. The lowest 2 are held at the bulk's places. Here its cell has 64 Ta, 2 O and C in all, on 1.23 nm², which makes 0.81 of the added species per nm².", "definition": "A binding energy is the energy that takes one electron out of that atom's core shell, with the other electrons relaxed and the nuclei held, as in the main line of an X-ray photoelectron spectrum (XPS). It counts from the Fermi level. For a shift from a gas, the clean face's work function is added. A shift is this line less the other, so that a positive one is a higher binding energy. Its initial-state part is the change in the depth of the shell's Kohn–Sham level without a hole, and its final-state part is the rest, which is negative where the hole is better screened. Satellites, multiplets and vibrations are left out.", "method": "Plane-wave PAW DFT in VASP 6.6.1, in r²SCAN, RPBE and PBEsol, all on that one structure, with a cutoff of 450 eV, real-space projectors, Gaussian smearing of 0.15 eV, a shifted 3×3 mesh, and the Coulomb kernel cut off across the vacuum. The PAW files are Ta_pv, O and C. Each energy is the difference of two self-consistent total energies, with and without the hole (ΔSCF). The hole is spherical and has no spin, and the rest of the core is frozen. The runs have no spin. The electron goes to the Fermi level. Our own classical correction, for a charge and its mirror image with the calculated dipole, takes out the repulsion of the hole's periodic images. Charges are Bader's, from critic2, and count the hole's own. They're only a rough guide to a shift, since a hole makes its atom's basin swell, and the border between two atoms of one element moves easily. So a species' gain of Bader electrons overstates what the hole draws from the slab, most of all where its atom is bonded to the surface. A bond here is a distance within about 0.4 Å of the sum of two covalent radii.", "scale": "The calculation gives only differences, so each functional is made to match one measured line of each element, which no shift depends on: O 1s at 539.9 eV in H2O gas (as given by Ozaki et al., 2016); C 1s at 290.84 eV in CH4 gas (as given by Wang and Chong, 2025); Ta 4f7/2 at 21.6 eV from the Fermi level in tantalum (as given by the X-Ray Data Booklet).", "known_errors": "Our lab check was on faces of metals, clean and with atoms or small molecules. r²SCAN missed 19 measured shifts of the substrate's own top atoms by 0.07 eV on average, or 20% of their mean size (RPBE by 0.06 eV and PBEsol by 0.06 eV), and by 0.1 at most, and had the right sign in 15 of the 15 of 0.2 eV or more. It missed 34 binding energies by 0.20 eV on average, or 0.05% (RPBE by 0.26 eV and PBEsol by 0.27 eV), and by 0.7 at most. In a change of those from one species or surface to another it missed by 0.29 eV, or 23% of the changes' mean size. That met our own marks. On the molecules by which we chose the PAW files, r²SCAN's shifts differed on average from those of all-electron PySCF, whose whole core relaxes, by 0.03 eV for O (2%; 8 molecules; 0.05 eV in the final-state part alone), 0.05 eV for C (1%; 10 molecules; 0.03 eV in the final-state part alone) and 0.19 eV for Ta (6%; 3 molecules; 0.07 eV in the final-state part alone). In tests on Al, Cu or Ru, a line moved by 0.02 eV on average and 0.07 at most with the holes twice as far apart, at the same coverage (6 holes, in PBEsol); by 0.01 eV on average and 0.02 at most with a finer k-mesh (6 holes, in PBEsol); by 0.04 eV on average and 0.14 at most with a cutoff of 600 eV and exact projectors (6 holes, in r²SCAN). At the top of a tall species the holes' distance moved one by 0.11 eV. No thicker slab of a metal was tested. No shift of a surface species from a free molecule was checked against measurements, and such a one also has the error of the face's vacuum level. The lines are for this coverage, and include the field of the species in the other cells. In three PBEsol tests outside metals, a quarter of the coverage moved a line by 0.14 to 0.37 eV, or 14 to 27% of the species' change to the vacuum level. A line also depends on its structure: bonds 0.02 Å shorter moved one molecule's Hf 4f by 0.22 eV.", "substrate": {"about": "Its own lines are of a hole in a supercell of 64 atoms of the bulk crystal, at the slab's calculated lattice. The scales' crystals have lattices of their own, so even a pure metal's line can differ a little from the one that sets its scale.", "binding_energy_eV": {"Ta 4f7/2": {"r²SCAN": 21.57, "RPBE": 21.57, "PBEsol": 21.57}}, "clean_face's_work_function_eV": {"r²SCAN": 4.89, "RPBE": 4.66, "PBEsol": 4.88}, "work_function_with_the_species_in_r²SCAN_eV": 4.78}, "lines": [{"line": "O 1s", "atom": "O1", "which_is": "O, bonded to 3 Ta of the surface", "atoms_like_it_with_itself": 1, "bond_lengths_ang": {"surface Ta": [2.04, 2.05, 2.09]}, "height_over_the_clean_face's_outermost_heavy_atom_ang": 1.2, "binding_energy_eV": {"r²SCAN": 530.4, "RPBE": 530.44, "PBEsol": 530.62}, "shifts": [{"from": "free CO2's O bonded to C", "eV": {"r²SCAN": -6.15, "RPBE": -6.16, "PBEsol": -5.92}, "initial-state_part_in_r²SCAN_eV": -0.98, "final-state_part_in_r²SCAN_eV": -5.17}], "in_r²SCAN": {"bader_charge_without_and_with_the_hole_e": [-1.24, -0.81], "species'_gain_of_bader_electrons_with_the_hole": 0.56, "correction_for_the_hole's_images_already_included_eV": 0.0}}, {"line": "C 1s", "atom": "C2", "which_is": "C in CO, bonded to O, and to 3 Ta of the surface", "atoms_like_it_with_itself": 1, "bond_lengths_ang": {"O": [1.35], "surface Ta": [2.0, 2.21, 2.21]}, "height_over_the_clean_face's_outermost_heavy_atom_ang": 1.3, "binding_energy_eV": {"r²SCAN": 283.84, "RPBE": 283.91, "PBEsol": 284.15}, "shifts": [{"from": "free CO2's C bonded to 2 O", "eV": {"r²SCAN": -8.89, "RPBE": -8.59, "PBEsol": -8.35}, "initial-state_part_in_r²SCAN_eV": -2.7, "final-state_part_in_r²SCAN_eV": -6.19}], "in_r²SCAN": {"bader_charge_without_and_with_the_hole_e": [-0.41, -0.79], "species'_gain_of_bader_electrons_with_the_hole": 0.99, "correction_for_the_hole's_images_already_included_eV": 0.0}}, {"line": "O 1s", "atom": "O3", "which_is": "O in CO, bonded to C, and to 3 Ta of the surface", "atoms_like_it_with_itself": 1, "bond_lengths_ang": {"C": [1.35], "surface Ta": [2.19, 2.3, 2.3]}, "height_over_the_clean_face's_outermost_heavy_atom_ang": 1.4, "binding_energy_eV": {"r²SCAN": 532.33, "RPBE": 532.35, "PBEsol": 532.54}, "shifts": [{"from": "free CO2's O bonded to C", "eV": {"r²SCAN": -4.22, "RPBE": -4.25, "PBEsol": -4.01}, "initial-state_part_in_r²SCAN_eV": 0.76, "final-state_part_in_r²SCAN_eV": -4.98}], "in_r²SCAN": {"bader_charge_without_and_with_the_hole_e": [-1.24, -0.8], "species'_gain_of_bader_electrons_with_the_hole": 0.72, "correction_for_the_hole's_images_already_included_eV": 0.0}}, {"line": "Ta 4f7/2", "atom": "Ta4", "which_is": "surface Ta bonded to 10 Ta, and to C and O of the species", "atoms_like_it_with_itself": 3, "bond_lengths_ang": {"Ta": "2.82 to 3.39", "species C": [2.21], "species O": [2.3]}, "height_over_the_clean_face's_outermost_heavy_atom_ang": 0.1, "binding_energy_eV": {"r²SCAN": 22.25, "RPBE": 22.21, "PBEsol": 22.21}, "shifts": [{"from": "the substrate's own line", "eV": {"r²SCAN": 0.69, "RPBE": 0.64, "PBEsol": 0.64}, "initial-state_part_in_r²SCAN_eV": 0.74, "final-state_part_in_r²SCAN_eV": -0.05}], "in_r²SCAN": {"bader_charge_without_and_with_the_hole_e": [0.32, -0.37], "range_of_the_like_atoms'_initial-state_shifts_from_this_one_eV": [0.0, 0.16], "correction_for_the_hole's_images_already_included_eV": 0.0}}, {"line": "Ta 4f7/2", "atom": "Ta5", "which_is": "surface Ta bonded to 10 Ta, and to O of the species", "atoms_like_it_with_itself": 3, "bond_lengths_ang": {"Ta": "2.80 to 3.31", "species O": [2.05]}, "height_over_the_clean_face's_outermost_heavy_atom_ang": 0.1, "binding_energy_eV": {"r²SCAN": 22.24, "RPBE": 22.19, "PBEsol": 22.19}, "shifts": [{"from": "the substrate's own line", "eV": {"r²SCAN": 0.67, "RPBE": 0.62, "PBEsol": 0.62}, "initial-state_part_in_r²SCAN_eV": 0.75, "final-state_part_in_r²SCAN_eV": -0.08}], "in_r²SCAN": {"bader_charge_without_and_with_the_hole_e": [0.31, -0.36], "correction_for_the_hole's_images_already_included_eV": 0.0}}], "agreement_of_the_functionals": {"shifts_whose_sign_they_agree_on": 5, "shifts_whose_sign_they_disagree_on": 0, "their_mean_span": "0.22 eV, or 5% of the shifts' mean size"}, "clean_face's_top_atoms'_binding_energies_in_r²SCAN_eV": ["Ta bonded to 10 Ta, 0.0 Å deep: 21.91", "Ta bonded to 14 Ta, 2.2 Å deep: 21.58"], "structure": {"about": "In Å, with z along the outward normal. The atoms with lines are numbered, and the rest of the species and the slab's nearest atoms follow.", "cell_ang": [[11.41, 0.0, 0.0], [-3.803, 10.757, 0.0], [0.0, 0.0, 19.0]], "atoms": ["O1 0.00 0.00 0.00", "C2 -2.88 2.04 0.14", "O3 -3.98 2.82 0.26", "Ta4 -4.38 1.03 -1.13", "Ta5 -0.46 -1.64 -1.13", "Ta -1.51 1.07 -0.96", "Ta 1.39 0.98 -1.13", "Ta -5.35 3.78 -1.15", "Ta -2.43 3.79 -1.13", "Ta 0.42 -4.30 -1.18", "Ta 0.45 -0.32 -3.43", "Ta -5.25 -0.32 -3.45", "Ta -7.21 1.04 -1.18", "Ta -3.37 2.38 -3.41", "Ta -1.45 -3.00 -3.43", "Ta -3.33 -1.66 -1.23", "Ta 2.46 -1.74 -1.22", "Ta -6.16 -1.65 -1.20", "Ta -6.22 2.38 -3.42", "Ta 1.40 -3.01 -3.43", "Ta -2.40 -0.30 -3.40", "Ta -2.43 -4.31 -1.19"]}, "run_times": ["the ground state of a slab in VASP, in PBEsol and then RPBE and then r²SCAN (67 atoms): 1,369 s on 16 vCPUs (AMD EPYC).", "a core hole of a slab in VASP, in PBEsol and then RPBE and then r²SCAN, 5 runs (67 atoms): 1,868 to 2,529 s each on 16 vCPUs (AMD EPYC, Intel Xeon)."]}